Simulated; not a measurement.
{"formula": "LiSrBO3", "space_group": "P2_1/c", "property": "the band gap in LAK, TASK, mTASK or HLE17, semilocal stand-ins for a hybrid", "method": {"name": "a meta-GGA made for gaps, starting from the crystal as relaxed in r²SCAN", "program": "VASP 6.6.1", "settings": {"functional": "HLE17"}, "run_in": "HLE17", "in_general": "Each meta-GGA is self-consistent on the ground state's structure and magnetic order, without spin–orbit coupling. Against measured gaps, our mean signed errors for s–p semiconductors and for insulators over 4.5 eV were: TASK +0.1 and −0.5 eV, mTASK +0.4 and +0.5, LAK −0.2 and −2.4, HLE17 −0.3 and −1.7, and r²SCAN −0.6 and −2.5. All were low for oxides with empty d shells, and TASK averaged −0.7 in oxides and fluorides. VASP gives the levels, and our own scripts find the band edges. Any check in GPAW calls Libxc through a wrapper of our own for LAK and HLE17, and makes some of its PAW files afresh.", "caveats": ["HLE17's authors scaled its exchange and correlation empirically, partly to match semiconductors' measured band gaps, and this crystal may have been among those used."]}, "structure": {"cell": {"a": 6.478, "b": 6.699, "c": 7.682, "beta": 122.64}, "sites": [["Li", "4e", 0.0915, 0.0918, 0.1937], ["Sr", "4e", 0.3347, 0.6238, 0.135], ["B", "4e", 0.2359, 0.135, 0.9256], ["O", "4e", 0.0582, 0.1123, 0.7168], ["O", "4e", 0.2574, 0.5098, 0.5621], ["O", "4e", 0.3851, 0.1997, 0.4924]], "relaxed_in": "r²SCAN", "starting_structure": "a measured one from the Crystallography Open Database"}, "values": {"band_gap_in_HLE17_in_eV": 6.1, "excess_of_the_least_direct_gap_over_the_band_gap_in_HLE17_in_eV": 0.2}, "notes_on_the_results": {"notes": ["Band gap in HLE17, by VASP, on the structure that r²SCAN gave: 6.10 eV, indirect, from the zone-boundary point k = (0.5, 0, 0) to Γ. The least direct gap is 6.30 eV, at a point near k = (0.02, 0, 0.06). Here k is in the reciprocal axes of the conventional cell.", "Band gap in r²SCAN itself, by our DFT code in the ground state: 5.16 eV, indirect, from the zone-boundary point k = (0.5, 0, 0) to Γ."]}, "run_times": {"this_calculation": ["VASP, HLE17 ground state and band-edge search (24 atoms, 36 k-points): 7.0 min on 16 vCPUs (Intel Xeon)."]}}